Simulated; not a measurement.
{"material": "amorphous Zr₅₀Hf₃₀La₂₀ oxynitride with 15% N", "nominal_atomic_percent": {"Hf": 10.84, "La": 7.23, "N": 9.58, "O": 54.29, "Zr": 18.07}, "how_its_cells_were_made": "The learned potential PET-MAD-S 1.6 cooled 6 melts of about 100 atoms (starting temperature 4200 to 4500 K) at 93 to 98 K/ps, with its pressure corrected to DFT's, to 45% of their starting temperature, and then to 300 K in a few ps. VASP, in r²SCAN+rVV10 without spin, then relaxed each glass's atoms and volume at 0 K. Springs kept the hot anions from pairing. So fast a quench leaves more disorder than a real glass has, and the composition may really crystallise or unmix.", "cell": "Number 2 of 6. One cell's values scatter about the glass's.", "atoms_in_the_cell": {"Hf": 11, "La": 7, "N": 9, "O": 55, "Zr": 18}, "structure": {"method": "A learned potential's quench, last relaxed in r²SCAN+rVV10 by our DFT code.", "cubic_cell_side_angstrom": 10.968, "positions_angstrom": {"Hf": [[10.84, 10.27, 9.32], [8.39, 9.95, 6.77], [8.99, 4.29, 9.16], [5.25, 8.3, 10.89], [10.71, 4.96, 5.91], [8.31, 9.98, 1.34], [0.74, 10.61, 6.21], [3.48, 9.88, 4.78], [2.55, 9.25, 1.35], [3.19, 10.22, 9.4], [7.45, 2.88, 1.15]], "La": [[0.95, 2.66, 8.72], [1.64, 7.3, 8.23], [2.35, 2.15, 3.58], [3.68, 4.85, 6.48], [2.38, 6.69, 3.82], [6.99, 0.71, 9.26], [5.46, 4.2, 3.57]], "N": [[9.36, 6.43, 6.23], [7.27, 8.33, 7.37], [4.12, 8.43, 9.1], [4.13, 10.23, 0.33], [10.01, 9.46, 5.51], [8.85, 10.15, 8.69], [4.25, 0.49, 3.62], [6.48, 6.88, 10.0], [5.36, 2.26, 5.71]], "O": [[4.72, 10.7, 7.9], [2.51, 2.92, 6.92], [7.39, 4.83, 7.89], [5.38, 6.39, 7.3], [7.16, 0.53, 6.73], [5.57, 9.61, 5.15], [0.35, 0.87, 4.58], [10.19, 10.12, 0.43], [6.62, 10.26, 2.56], [8.32, 1.06, 0.49], [1.63, 9.27, 10.5], [7.06, 4.73, 2.02], [7.49, 7.41, 4.5], [3.75, 8.71, 3.08], [4.99, 3.17, 8.5], [9.77, 5.96, 1.39], [0.27, 3.7, 4.23], [10.43, 8.23, 9.34], [8.21, 2.5, 8.33], [10.86, 6.17, 3.95], [2.2, 3.66, 10.48], [1.76, 5.33, 1.89], [10.65, 4.5, 7.93], [9.34, 3.38, 5.78], [9.99, 3.13, 10.52], [4.66, 4.63, 10.96], [1.06, 6.44, 10.36], [0.89, 8.22, 2.05], [3.21, 4.33, 4.2], [9.01, 6.2, 9.85], [9.66, 0.5, 2.62], [10.85, 0.7, 7.62], [3.48, 8.27, 6.16], [7.98, 1.63, 4.69], [0.67, 2.62, 1.95], [1.58, 5.92, 6.21], [6.32, 7.53, 1.65], [7.36, 4.25, 10.53], [9.19, 3.13, 2.3], [1.52, 9.3, 4.59], [6.78, 4.57, 5.39], [3.68, 2.18, 1.51], [3.37, 5.69, 8.9], [4.86, 6.52, 4.15], [2.71, 0.38, 5.99], [9.32, 8.87, 2.82], [1.51, 9.72, 8.0], [3.14, 1.34, 9.19], [6.36, 2.07, 2.67], [3.56, 7.4, 0.78], [8.65, 8.09, 0.48], [0.65, 0.94, 10.25], [5.86, 1.87, 0.09], [1.6, 10.84, 2.19], [6.91, 9.62, 10.62]], "Zr": [[5.02, 0.63, 1.73], [8.22, 8.16, 9.33], [9.77, 2.16, 4.05], [5.63, 5.23, 9.14], [7.7, 6.13, 0.69], [7.47, 2.85, 6.46], [9.52, 7.63, 4.54], [4.04, 1.63, 7.19], [5.08, 8.55, 7.33], [6.14, 0.7, 4.59], [5.83, 8.1, 3.5], [0.06, 10.03, 3.21], [2.76, 5.57, 0.03], [3.97, 2.72, 10.53], [7.33, 6.29, 6.36], [10.7, 7.62, 0.39], [10.44, 1.49, 0.79], [10.93, 4.59, 2.35]]}}, "density": {"method": "The volume that VASP's r²SCAN+rVV10 gave after the learned potential's quench.", "known_error": "It was 4% from the measured density (root mean square) in 45 oxide glasses and dense films.", "g_per_cm3": 7.03}, "thermal_conductivity": {"method": "Calculated by the harmonic theory of Allen and Feldman, in r²SCAN+rVV10 without spin, by our plane-wave PAW DFT code. That relaxed the cell's atoms again at its volume, to 0.003 eV/Å, and found its force constants by perturbation theory, at 500 eV and Γ. They were interpolated to 4×4×4 wavevectors, with the long-ranged forces of the Born charges. A mode's diffusivity sums its couplings to the others by the heat flux, and we gave that sum's delta function a Gaussian's standard deviation of 1.1 meV, which is four spacings of the lower half of the modes. The modes have Bose–Einstein statistics, and the structure is frozen at every temperature. Anharmonicity, the long free paths of sound waves, any electrons' heat and a film's interfaces are left out.", "known_error": "It usually reads low, and it failed its check on films. For about 55 bulk oxide glasses at room temperature, it gave a median 0.8 of the measured value, and 0.65 to 1.1 for eight in ten. About a quarter of those were measured as diffusivities, which we multiplied by our own heat capacities. For 19 oxide and nitride films the median was 0.8 too, but that range was 0.5 to 1.6, and it predicted the changes between one laboratory's films no better than assuming none. In–Zn and In–Ga–Zn oxides read 0.45 to 0.75, and no oxide of Hf or Zr could be checked. Other temperatures are nearly unchecked, and the cold values can be much lower still, as Si₃N₄'s was at 100 K.", "at_300_k_w_per_m_k": 0.859, "along_x_y_and_z_at_300_k_w_per_m_k": [0.858, 0.869, 0.85], "by_temperature_w_per_m_k": {"100 K": 0.426, "150 K": 0.596, "200 K": 0.717, "250 K": 0.801, "300 K": 0.859, "400 K": 0.929, "500 K": 0.967, "600 K": 0.989}}, "dielectric_response": {"method": "Perturbation theory in r²SCAN+rVV10 by our DFT code, on a shifted 2×2×2 mesh, with the ions' part from the harmonic modes at Γ. One soft mode can dominate that part in a cell.", "known_error": "These weren't themselves checked against measurements. In 356 oxide cells both constants were a median 2% above those of a method in VASP, whose static constant erred by about 25% against measured oxides. That one was 1.6 to 1.8 times too high for five of nine films with much La or Zr, and only 0.4 to 0.6 of the four highest measured constants, those of Nb₂O₅, SrTa₂O₆, LaLuO₃ and a bismuth borate.", "electronic_dielectric_constant": 5.01, "static_dielectric_constant": 24.1, "mean_born_charges_e": {"Hf": 4.93, "La": 4.36, "N": -3.25, "O": -2.67, "Zr": 5.07}}, "run_times": ["r²SCAN+rVV10 relaxation, perturbation theory with a field and Allen–Feldman sums in our DFT code (100 atoms): 817 s on 16 vCPUs (AMD EPYC)."]}